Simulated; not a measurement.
{"material": "amorphous SiO₂/largely crystalline HfO₂ with an oxide layer of 50% Al and 50% Ce, at 10.9×10¹⁴ cations/cm²", "family": "thinner and thicker dipole layers between amorphous silica and largely crystalline hafnia", "design": {"dopant": "Al", "codopant": "Ce", "share": 50, "cations": 12}, "added_cations_1e14_per_cm2": {"Al": 5.44, "Ce": 5.44}, "method": "Learned potentials made this structure. NEP89 quenched the two films, and PET-MAD relaxed them, and then, with every mass set to 25 u, melted the middle of the stack at 5000 K, held it at 3200 K for 4.5 ps, cooled it to 1400 K in 9 ps and then to 100 K, and relaxed it. r²SCAN at 500 eV (PAW, Γ point, dipole correction) then relaxed it for up to 12 steps, towards 0.12 eV/Å. Atoms tagged 0 stayed where the potentials put them, and those tagged 2 moved as one body. The undoped stacks' and crystalline oxides' values were calculated beforehand in the DFT code, with the same PAW files. A threshold shift is the vacuum step of a blank, which is the same stack with a layer of HfO₂, less this stack's. The blank's layer has as many cations as this one. What HSE06 adds to the blank is taken from a blank with eight. No cell was tested for whether bonds still join the silica to the hafnia.", "check_against_measurements": "At this dose the method failed its check. With La, Al and Y, mean shifts from the blank were 0.37 V off, where predicting no shift gives 0.29, though the three came out in the measured order. From the stack with no layer, which wasn't the check's zero, they were 0.20 V off. The measured values were interpolated or scaled from other doses, and the other elements and quantities are unchecked at this one. Measured with Al alone, in other stacks: +40 mV for each 10¹⁴/cm² (Suarez-Segovia et al., IEEE Electron Device Letters), and +0.12 V for 0.56 nm of its oxide (Zheng et al., IEEE Transactions on Electron Devices, 2022). No measured shift was compared for Ce.", "limits": "There is no silicon channel, gate metal or fixed charge, and the layer was put at the interface by hand. The potentials have no explicit long-range electrostatics. PET-MAD's energies favour large dipoles more than r²SCAN's do, so it probably exaggerates differences between layers. The slab's free faces can set its gap. The melt's height is fixed by an assumed volume for each oxide, which the added thickness mostly repeats.", "note": "This is one small glass. Its step scatters from glass to glass by 0.6 to 1.2 V, depending on the layer, so only the mean of many is a prediction. A state's shares are as the DFT code divides it among the atoms, and another division would give other shares.", "zero_of_the_shifts": "The blank only adds HfO₂ to HfO₂, which should shift nothing, yet its vacuum step lies 0.41 ± 0.05 V from that of the stack with no layer, for an unknown cause. So the zero of these shifts is unsure by about that much, and those from the blank were mostly more negative than the measured ones.", "threshold_shift_of_all_cells_V": {"mean": -0.475, "standard_error": 0.065, "cells": 122, "mean_from_the_stack_with_no_layer": -0.058}, "r2SCAN": {"vacuum_step_hafnia_less_silica_eV": -2.217, "slab_gap_eV": 0.777, "highest_filled_state_shares": {"O": 0.95, "Si": 0.04, "Hf": 0.0, "Al": 0.0, "Ce": 0.0}, "lowest_empty_state_shares": {"O": 0.04, "Si": 0.0, "Hf": 0.0, "Al": 0.0, "Ce": 0.96}, "threshold_shift_V": -0.062, "largest_force_left_eV_per_angstrom": 0.137, "dopants": {"Al": {"effective_coordination_number": 4.13, "oxygen_bond_angstrom": 1.785, "share_of_its_oxygens_on_Si": 0.3, "share_of_its_oxygens_on_Hf": 0.4}, "Ce": {"effective_coordination_number": 4.77, "oxygen_bond_angstrom": 2.202, "share_of_its_oxygens_on_Si": 0.15, "share_of_its_oxygens_on_Hf": 0.58}}, "Si_O_Si_bridges": 44, "oxygens_on_one_Si": 9, "O_O_bonds": 0}, "structure_from_the_learned_potentials": {"cell_angstrom": [10.5, 10.5, 30.0], "elements": "O O O Si O O Si O O Si Si Si O O Si Si O Si O Si O Si Si Si O O Si O Si O O O Si Si O O Si O O Si O O Si O O O O O O O O O O Si O Si Si O O Si O O O O O O O O Si O O O O Hf Hf O O O O O O O O Hf Hf O O Hf O O O Hf O O O O Hf Hf O O O O Hf O Hf O O O Hf O Hf Hf O O O O O Hf Hf Hf O O O Hf Hf O O Hf O Hf O O O Hf O Hf O O O O Hf O Hf O Al O Ce O O O Al O O O O O O Ce O O O Al O O Ce Ce Ce O Ce O O Al Al O O Al O", "tags": "011011110011110001000010000011011101011110111101000011001110011110001010212112212221211212111111112222111222212212111221122122111222221121122211111111111111111111111111111111111", "positions_angstrom": [[9.99, 1.163, 5.269], [7.306, 1.097, 11.087], [4.498, 7.466, 10.775], [6.334, 0.602, 7.059], [10.341, 8.199, 9.2], [5.563, 10.411, 16.12], [6.999, 10.119, 15.448], [0.88, 9.575, 11.094], [8.33, 4.993, 7.762], [7.31, 4.896, 9.026], [10.403, 1.655, 9.161], [4.771, 8.816, 9.854], [8.502, 9.216, 10.682], [10.339, 2.966, 10.201], [10.016, 8.405, 7.65], [2.273, 7.023, 6.879], [2.165, 5.665, 5.981], [9.198, 6.181, 11.956], [5.89, 4.426, 8.345], [10.462, 2.546, 6.058], [2.137, 4.033, 8.051], [7.879, 7.685, 5.836], [4.933, 3.763, 12.734], [8.198, 4.75, 6.145], [9.816, 9.944, 7.149], [5.176, 10.099, 6.507], [4.969, 8.501, 6.729], [7.59, 0.715, 6.041], [7.186, 2.699, 11.139], [6.541, 5.891, 10.137], [8.616, 7.689, 7.274], [5.634, 3.069, 11.471], [10.418, 4.467, 10.697], [10.043, 8.735, 10.7], [2.608, 6.528, 8.404], [7.654, 3.479, 9.81], [9.007, 10.452, 5.824], [9.125, 5.503, 10.403], [3.901, 4.988, 9.986], [7.548, 10.385, 9.983], [2.572, 0.924, 11.823], [3.49, 7.952, 6.285], [5.005, 5.934, 10.728], [10.09, 7.516, 11.803], [9.167, 0.73, 9.491], [2.493, 1.149, 14.498], [8.546, 9.016, 5.072], [10.241, 4.876, 12.337], [6.987, 0.029, 8.424], [0.841, 7.789, 6.928], [8.214, 6.169, 5.302], [1.482, 3.083, 5.698], [4.83, 5.39, 12.319], [2.377, 1.92, 13.078], [6.249, 7.796, 5.991], [5.566, 3.624, 6.946], [2.512, 5.137, 9.189], [7.989, 6.367, 12.95], [1.381, 0.978, 9.44], [2.477, 4.132, 6.466], [10.492, 2.224, 7.641], [8.106, 3.084, 12.419], [6.059, 9.562, 10.409], [3.37, 9.702, 9.968], [1.252, 3.523, 15.628], [5.664, 2.043, 7.259], [4.088, 3.887, 6.318], [4.992, 8.235, 8.318], [2.085, 0.022, 10.553], [6.736, 4.058, 5.898], [1.307, 5.134, 10.26], [9.41, 3.754, 5.715], [3.675, 0.371, 22.914], [8.943, 0.482, 20.762], [2.263, 5.628, 23.399], [8.621, 5.093, 16.969], [2.417, 9.059, 21.227], [8.884, 2.129, 24.878], [8.886, 9.125, 24.88], [10.233, 2.112, 21.023], [1.148, 0.378, 23.114], [6.399, 3.88, 23.114], [0.826, 9.129, 24.926], [6.508, 5.618, 19.521], [10.179, 0.378, 24.506], [6.984, 8.873, 14.438], [0.01, 3.863, 19.118], [2.264, 9.128, 23.399], [9.748, 10.069, 13.178], [8.884, 5.63, 24.881], [7.514, 1.056, 14.77], [9.148, 3.86, 20.794], [7.706, 2.112, 21.253], [4.368, 4.926, 16.418], [7.756, 5.651, 21.306], [5.129, 0.745, 18.883], [1.432, 9.035, 18.995], [6.491, 2.219, 19.414], [8.927, 7.372, 22.921], [3.634, 9.126, 24.872], [8.927, 0.374, 22.923], [0.825, 2.129, 24.927], [9.472, 0.579, 17.356], [8.246, 9.118, 21.212], [1.253, 5.67, 19.473], [6.4, 0.38, 23.113], [3.674, 3.875, 22.916], [1.146, 3.878, 23.111], [4.927, 7.378, 24.5], [5.178, 3.956, 19.116], [7.515, 9.129, 23.406], [2.262, 2.129, 23.398], [10.301, 5.558, 20.944], [6.073, 2.128, 24.927], [2.502, 5.572, 21.22], [5.555, 6.702, 18.235], [10.418, 0.006, 19.369], [4.927, 0.377, 24.499], [10.179, 3.878, 24.505], [10.232, 3.854, 16.966], [2.617, 2.199, 21.244], [1.149, 7.377, 23.113], [6.4, 7.38, 23.115], [3.923, 3.958, 20.801], [4.927, 3.878, 24.5], [6.074, 5.628, 24.928], [0.078, 7.622, 19.563], [3.82, 7.501, 20.816], [5.014, 9.056, 20.732], [7.514, 2.129, 23.405], [3.632, 2.126, 24.869], [3.634, 5.629, 24.87], [0.827, 5.627, 24.925], [10.179, 7.377, 24.505], [8.007, 0.861, 19.022], [9.035, 7.257, 20.835], [3.676, 7.374, 22.914], [5.089, 2.162, 20.945], [8.167, 9.763, 16.608], [8.924, 3.876, 22.923], [7.514, 5.629, 23.407], [6.074, 9.13, 24.927], [4.075, 0.294, 20.679], [5.895, 2.61, 17.216], [1.828, 1.882, 15.963], [5.039, 5.777, 20.914], [3.254, 6.483, 14.22], [4.221, 7.477, 15.629], [5.768, 3.672, 14.109], [1.502, 5.583, 14.09], [4.168, 3.669, 17.574], [9.388, 3.742, 14.793], [0.571, 5.792, 17.529], [8.766, 2.421, 17.031], [2.133, 8.336, 13.988], [7.711, 3.928, 19.376], [2.635, 0.169, 19.211], [9.168, 1.492, 13.414], [6.764, 6.245, 15.552], [0.515, 9.064, 17.194], [3.437, 3.174, 12.961], [4.911, 1.092, 17.15], [3.394, 2.082, 16.984], [9.348, 7.504, 15.162], [9.306, 7.156, 17.262], [7.236, 3.728, 15.608], [0.483, 9.18, 14.666], [0.772, 1.848, 17.479], [1.351, 2.025, 19.527], [2.617, 7.33, 19.151], [0.881, 2.624, 13.065], [5.287, 6.442, 16.552], [7.682, 7.284, 14.428], [10.478, 0.731, 15.466], [2.71, 4.041, 19.044], [0.494, 4.132, 14.006], [8.043, 6.977, 19.122]]}, "structure_after_r2SCAN": {"cell_angstrom": [10.5, 10.5, 30.0], "elements": "O O O Si O O Si O O Si Si Si O O Si Si O Si O Si O Si Si Si O O Si O Si O O O Si Si O O Si O O Si O O Si O O O O O O O O O O Si O Si Si O O Si O O O O O O O O Si O O O O Hf Hf O O O O O O O O Hf Hf O O Hf O O O Hf O O O O Hf Hf O O O O Hf O Hf O O O Hf O Hf Hf O O O O O Hf Hf Hf O O O Hf Hf O O Hf O Hf O O O Hf O Hf O O O O Hf O Hf O Al O Ce O O O Al O O O O O O Ce O O O Al O O Ce Ce Ce O Ce O O Al Al O O Al O", "tags": "011011110011110001000010000011011101011110111101000011001110011110001010212112212221211212111111112222111222212212111221122122111222221121122211111111111111111111111111111111111", "positions_angstrom": [[9.99, 1.163, 5.269], [7.366, 1.12, 11.09], [4.516, 7.49, 10.806], [6.334, 0.602, 7.059], [10.348, 8.196, 9.195], [5.624, 10.356, 15.984], [7.066, 10.139, 15.285], [0.92, 9.567, 11.046], [8.33, 4.993, 7.762], [7.31, 4.896, 9.026], [10.415, 1.652, 9.147], [4.785, 8.843, 9.838], [8.48, 9.178, 10.628], [10.356, 2.966, 10.194], [10.016, 8.405, 7.65], [2.273, 7.023, 6.879], [2.165, 5.665, 5.981], [9.224, 6.207, 11.845], [5.89, 4.426, 8.345], [10.462, 2.546, 6.058], [2.137, 4.033, 8.051], [7.879, 7.685, 5.836], [4.965, 3.771, 12.639], [8.198, 4.75, 6.145], [9.816, 9.944, 7.149], [5.176, 10.099, 6.507], [4.969, 8.501, 6.729], [7.59, 0.715, 6.041], [7.191, 2.716, 11.11], [6.574, 5.952, 10.084], [8.616, 7.689, 7.274], [5.623, 3.051, 11.367], [10.447, 4.478, 10.643], [10.045, 8.777, 10.671], [2.608, 6.528, 8.404], [7.681, 3.492, 9.795], [9.007, 10.452, 5.824], [9.182, 5.532, 10.307], [3.934, 5.014, 9.962], [7.562, 10.395, 9.976], [2.574, 0.952, 11.768], [3.49, 7.952, 6.285], [5.051, 5.959, 10.664], [10.114, 7.557, 11.789], [9.202, 0.709, 9.507], [2.549, 1.268, 14.414], [8.546, 9.016, 5.072], [10.256, 4.922, 12.268], [6.987, 0.029, 8.424], [0.841, 7.789, 6.928], [8.214, 6.169, 5.302], [1.482, 3.083, 5.698], [4.935, 5.4, 12.245], [2.404, 1.997, 12.974], [6.249, 7.796, 5.991], [5.566, 3.624, 6.946], [2.535, 5.134, 9.173], [7.948, 6.389, 12.751], [1.398, 0.983, 9.398], [2.477, 4.132, 6.466], [10.492, 2.224, 7.641], [8.066, 3.195, 12.391], [6.05, 9.602, 10.419], [3.385, 9.711, 9.94], [1.486, 3.737, 15.491], [5.664, 2.043, 7.259], [4.088, 3.887, 6.318], [4.992, 8.235, 8.318], [2.102, 0.036, 10.503], [6.736, 4.058, 5.898], [1.366, 5.123, 10.281], [9.41, 3.754, 5.715], [3.909, 0.438, 22.682], [9.175, 0.536, 20.525], [2.496, 5.695, 23.166], [8.639, 5.201, 16.862], [2.651, 9.144, 21.013], [9.117, 2.196, 24.646], [9.119, 9.192, 24.647], [10.46, 2.165, 20.753], [1.381, 0.446, 22.881], [6.632, 3.947, 22.882], [1.059, 9.196, 24.693], [6.705, 5.7, 19.28], [10.413, 0.445, 24.273], [7.036, 8.929, 14.223], [0.236, 3.91, 18.88], [2.497, 9.195, 23.167], [9.711, 10.195, 12.867], [9.118, 5.697, 24.648], [7.533, 1.085, 14.645], [9.371, 3.916, 20.554], [7.938, 2.16, 21.036], [4.939, 4.779, 16.308], [7.965, 5.722, 21.069], [5.324, 0.758, 18.75], [1.583, 9.093, 18.661], [6.696, 2.253, 19.267], [9.16, 7.44, 22.689], [3.867, 9.193, 24.64], [9.161, 0.44, 22.69], [1.058, 2.196, 24.694], [9.565, 0.641, 17.106], [8.464, 9.19, 21.0], [1.434, 5.752, 19.222], [6.633, 0.448, 22.881], [3.907, 3.942, 22.683], [1.379, 3.945, 22.878], [5.16, 7.445, 24.268], [5.422, 3.991, 18.983], [7.749, 9.196, 23.174], [2.495, 2.196, 23.166], [10.502, 5.627, 20.686], [6.306, 2.195, 24.695], [2.696, 5.635, 20.979], [5.705, 6.765, 17.99], [10.619, 0.069, 19.106], [5.16, 0.444, 24.267], [10.413, 3.944, 24.272], [10.312, 3.96, 16.711], [2.793, 2.278, 20.982], [1.382, 7.444, 22.88], [6.634, 7.447, 22.883], [4.123, 4.016, 20.6], [5.16, 3.945, 24.267], [6.307, 5.695, 24.695], [0.27, 7.727, 19.362], [4.008, 7.559, 20.568], [5.216, 9.096, 20.522], [7.747, 2.196, 23.173], [3.865, 2.193, 24.637], [3.867, 5.696, 24.638], [1.06, 5.694, 24.693], [10.412, 7.444, 24.272], [8.195, 0.891, 18.813], [9.232, 7.331, 20.612], [3.909, 7.441, 22.682], [5.281, 2.21, 20.784], [8.239, 9.749, 16.439], [9.158, 3.944, 22.69], [7.748, 5.696, 23.175], [6.307, 9.197, 24.694], [4.243, 0.312, 20.478], [6.124, 2.556, 17.117], [2.163, 2.159, 15.851], [5.241, 5.863, 20.673], [3.328, 6.944, 13.556], [4.156, 7.31, 15.359], [5.815, 3.613, 13.988], [1.707, 5.766, 13.788], [4.423, 3.68, 17.502], [9.586, 3.994, 14.725], [0.624, 5.903, 17.324], [8.908, 2.494, 16.818], [2.221, 8.711, 13.622], [7.916, 3.978, 19.176], [2.812, 0.198, 18.957], [9.193, 1.632, 13.332], [6.832, 6.323, 15.324], [0.586, 9.09, 16.914], [3.46, 3.236, 12.838], [5.108, 1.083, 17.033], [3.621, 2.15, 16.899], [9.381, 7.529, 14.914], [9.384, 7.274, 17.038], [7.21, 3.918, 15.526], [0.386, 9.244, 14.302], [0.925, 1.849, 17.131], [1.557, 2.073, 19.23], [2.785, 7.4, 18.896], [0.939, 2.739, 12.974], [5.344, 6.478, 16.308], [7.72, 7.344, 14.197], [10.289, 0.667, 15.16], [2.955, 4.112, 18.781], [0.677, 4.313, 13.866], [8.198, 7.11, 18.921]]}, "run_times": ["melt and quench of 2 cells with the learned potential PET-MAD, 64 runs (177 atoms): 2,208 to 4,843 s each on 4 vCPUs (AMD EPYC, Intel Xeon).", "r²SCAN relaxation, 127 runs (177 atoms): 506 to 12,526 s each on 16 vCPUs (AMD EPYC, Intel Xeon).", "HSE06 single point, 4 runs (177 atoms): 598 to 713 s each on 16 vCPUs (AMD EPYC).", "r²SCAN relaxation, with no result as it passed its time limit: 21,604 s on 16 vCPUs (AMD EPYC)."]}